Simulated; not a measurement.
{"formula": "Sc2WO6", "space_group": "P4_2/mnm", "property": "point defect", "of": {"defect": "O vacancy", "site": ["O", "4f", 0.2875, 0.2875, 0]}, "method": {"name": "HSE06 supercell at one k-point, with the atoms held where r²SCAN left them after a search in PBEsol, and corrected for its size", "program": "VASP 6.6.1, with our DFT code for the band gap and the permittivities, and pydefect 0.10.1 for the correction", "known_error": "Seven anion vacancies' levels were 0.5 eV from measured ones on average."}, "notes": ["In such a compound of W, HSE06's gap may be too wide as well as too narrow, and the levels' depths err with it.", "The remaining notes are on the crystal's structure and ground state.", "The gap in r²SCAN is typically 20 to 30% too narrow, by our tests.", "With spin–orbit coupling a gap in r²SCAN is usually too narrow, so it needn't be nearer the real one than the gap without."], "caution": "Some of these results are doubtful; see the notes after them.", "values": {"host_band_gap_eV": 3.93, "stable_charges": [2, 1, 0], "further_charges_may_be_stable": true, "transition_levels": [{"charges": "+2/+1", "above_valence_band_eV": 3.25, "below_conduction_band_eV": 0.68}, {"charges": "+1/0", "above_valence_band_eV": null, "below_conduction_band_eV": null}]}, "structure": {"cell": {"a": 4.755, "c": 9.333}, "sites": [["Sc", "4e", 0, 0, 0.3336], ["W", "2a", 0, 0, 0], ["O", "4f", 0.2875, 0.2875, 0], ["O", "8j", 0.3102, 0.3102, 0.347]], "relaxed_in": "r²SCAN", "starting_structure": "a calculated one from the Alexandria database"}, "ground_state": {"method": "r²SCAN", "program": "our DFT code", "energy_above_hull_meV_per_atom": 9, "magnetic_order": "none"}, "notes_on_the_results": {"notes": ["Charges from +2 to 0 were calculated, in a supercell of 72 atoms whose images lie 9.5 Å apart. There, at one mean-value k-point, away from Γ, VASP relaxed six defect structures with PBEsol, and then, with r²SCAN, the best at each charge that the defect held. A relaxation stops, often at its first step in the second functional, once it is predicted to gain under 4 meV more in the first or 8 meV in the second, and that gain is counted. One that runs out of steps may have up to 50 meV left. The size correction (after Kumagai and Oba) uses a static permittivity of 34. Of two sites it is on the one that is lowest at a charge of +2, by 0.29 eV in PBEsol. Its other charges were started only there, and on another site its levels may differ.", "VASP then ran HSE06 on two of the defect's structures and on the perfect cell, with the atoms held. Those are the states that were stable in r²SCAN or might become so, and the hybrid hasn't tested any other charge. The valence-band top is the perfect cell's highest level, moved by r²SCAN's step from its k-point to the true top, and the gap of 3.9 eV is HSE06's by our DFT code. These values leave out spin–orbit coupling, which narrows the ground state's gap by 0.10 eV.", "As the Fermi level rises through the gap, the defect's charge goes from +2 to +1, then 0. (+2/+1) lies 3.25 eV above the valence-band top and 0.68 eV below the conduction-band bottom. (+1/0) isn't settled: at a charge of 0, a further electron may well be held like the one before it, but this method can't show by how much. It isn't known whether the defect can turn negative.", "Counting from the valence-band top, the study from r²SCAN's energies, in the same gap, has (+2/+1) at 3.03 eV; (+1/0) not settled. That study's energy at a charge of +1 isn't plain r²SCAN's, whose self-interaction tends to spread a carrier. The trapped electron's energy is taken from its orbital, as calculated in the same structure without that carrier.", "At a charge of +2, its nearest W (at first 1.93 Å away) moves about 0.35 Å outwards, and its 2 nearest Sc (at first 2.11 Å away) move about 0.25 Å outwards. At a charge of +1, with one unpaired electron and 78% of the atoms' spin on one W, its nearest W (at first 1.93 Å away) moves about 0.3 Å outwards, and its 2 nearest Sc (at first 2.11 Å away) move about 0.25 Å outwards.", "With self-interaction taken out, the study in r²SCAN traps an electron 0.90 eV from the conduction-band bottom, at a charge of +1. Methods can differ by half an eV or more on such a carrier, even on one structure.", "The remaining notes are on the crystal's structure and ground state.", "The crystal lies 9 meV per atom above another structure of this formula, one built by analogy with a form of Sc₂TeO₆, in space group P321."]}, "run_times": {"this_property": ["Our DFT code, r²SCAN single point (18 atoms, 75 k-points): 6 s on 4 vCPUs (AMD EPYC).", "Our DFT code, HSE06 single point with band energies (18 atoms, 75 k-points, bands at 3 k-points): 92 s on 16 vCPUs (AMD EPYC).", "Our DFT code, r²SCAN single point with band energies (18 atoms, 108 k-points, bands at 4 k-points): 9 s on 4 vCPUs (AMD EPYC).", "Our DFT code, r²SCAN DFPT Γ-point phonons, permittivity and Born charges with their ground state (18 atoms, 64 k-points, further k-points of its own for the field's response): 36 s on 16 vCPUs (AMD EPYC).", "pydefect, finite-size charge corrections, 11 runs: 2 to 4 s each on 4 vCPUs, summing to 26 s.", "Its runs, timed or not, include those on the perfect crystal, and the semilocal search for the defect's structures."]}}